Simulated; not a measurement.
{"formula": "La3As2", "space_group": "R-3m", "property": "relaxed structure and formation energy", "method": {"name": "r²SCAN+rVV10", "program": "dft", "known_error": "On layered crystals in our tests, it missed measured formation enthalpies by 0.08 eV per atom and volumes by 1.9% on average. Its competing phases and elements may have used any of our builds. Put on one zero, their energies agreed within 0.13 meV per atom in nine of ten, but about one magnetic run in fifty ended in another state."}, "notes": ["The hull is built from a list of measured and predicted phases of these elements, in the same method. Most of those were relaxed by a learned potential and then loosely by DFT, which in a few left the potential's cell as it was.", "The states at the Fermi level are averaged over about 0.1 eV.", "A label such as La1 counts that element's sites, in the structure's order.", "The formation energy is relative to double hcp La and grey As.", "Our list of phases has no other structure of this formula, so none was compared.", "r²SCAN+rVV10 can give a metal moments that are too large, or that the real one lacks, and can choose the wrong order."], "values": {"formation_energy_eV_per_atom": -1.408, "energy_above_hull_meV_per_atom": 59, "cohesive_energy_eV_per_atom": 5.17, "band_gap_eV": 0.0, "states_at_fermi_level_per_eV_per_atom": 0.33, "unenhanced_sommerfeld_coefficient_mJ_per_K2_per_mol_of_atoms": 0.77, "density_g_per_cm3": 5.7, "volume_Å3_per_atom": 33.0, "magnetic_order": "antiferromagnetic", "kind_of_order_is_decided_in_this_method": true, "net_moment_μB_per_formula_unit": 0.0, "dimensions_of_bonding": 2, "is_polar": false, "nearest_neighbours_Å": {"La–As": 3.0}, "neighbours": {"La1": "6 As at 3.08 Å [LaAs₆ octahedron]", "La2": "3 As at 3.00 Å [LaAs₃, with angles of 92°]", "As": "6 La (3 at 3.00 and 3 at 3.08 Å)"}, "lowest_mixture_of_other_formulas": [{"formula": "LaAs", "space_group": "Fm-3m", "share_of_atoms": 0.8, "formation_energy_eV_per_atom": -1.834, "structure_is_from": "the Materials Project"}, {"formula": "La", "share_of_atoms": 0.2}], "energy_above_that_mixture_meV_per_atom": 59}, "structure": {"cell": {"a": 4.309, "c": 30.78}, "sites": [["La", "3a", 0, 0, 0], ["La", "6c", 0, 0, 0.2198], ["As", "6c", 0, 0, 0.3924]], "relaxed_in": "r²SCAN+rVV10", "before_relaxation": {"source": "a guess, made by putting other elements into a known structure and scaling its cell", "space_group": "R-3m", "cell": {"a": 4.258, "c": 33.549}, "sites": [["La", "3a", 0, 0, 0], ["La", "6c", 0, 0, 0.2321], ["As", "6c", 0, 0, 0.3904]]}}, "notes_on_the_results": {"notes": ["DFT reaches this structure both by itself and after a learned potential has taken the relaxation's first steps. No distortion of lower symmetry was looked for, except any that an order of spins or orbitals brings, so the crystal may be unstable against one.", "Through its 6 As, La1 shares edges with 12 La, and corners with 6 La (La–As–La 178°). Through its 3 As, La2 shares edges with 3 La, and corners with 9 La (La–As–La 92 to 178°).", "The strongest bonds, judged by their lengths, form layers, and the shortest contact between those is La–La at 4.11 Å."]}, "run_times": {"relaxation_and_ground_state": ["The learned potential PET-MAD, first guess at the structure, which DFT may not use (5 atoms): 12 s on 4 vCPUs (AMD EPYC).", "r²SCAN+rVV10 single point, 11 runs: from 7 s (5 atoms, 242 k-points, light settings) to 31 s (5 atoms, 256 k-points, spin-polarised, light settings) on 4 vCPUs (AMD EPYC), summing to 3.0 min.", "r²SCAN+rVV10 single point, 10 runs (spin-polarised): from 10 s to 24 s (both of those: 10 atoms, 128 k-points, light settings) on 16 vCPUs (AMD EPYC), summing to 2.5 min.", "r²SCAN+rVV10 relaxation (5 atoms, 338 k-points, spin-polarised, 5 steps): 13 s on 16 vCPUs (AMD EPYC).", "r²SCAN+rVV10 relaxation (5 atoms, 100 k-points, spin-polarised, 7 steps): 29 s on 4 vCPUs (AMD EPYC).", "r²SCAN+rVV10 single point with band energies (10 atoms, 361 k-points, bands at 88 k-points, spin-polarised): 32 s on 16 vCPUs (AMD EPYC).", "Together these used 67 vCPU-minutes."]}}